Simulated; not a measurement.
{"formula": "Al2Te3", "space_group": "Cc", "property": "band gap", "method": {"name": "HSE06, without phonons or spin–orbit coupling, but for the values that name the coupling", "program": "dft", "known_error": "In our tests on 150 semiconductors to which it gave 1 to 4 eV, HSE06 missed the measured gap by 0.3 eV on average, and was up to about 1 eV too narrow in ionic ones."}, "notes": ["The change that spin–orbit coupling makes to the gap is from HSE06 made self-consistent with it.", "In our tests on 16 gaps under 4 eV, HSE06 with the coupling was 0.2 eV narrower than measured on average, and it can be 1 eV narrower in an ionic crystal.", "Coordinates of k are in the reciprocal axes of the conventional cell."], "values": {"band_gap_eV": 2.16, "gap_type": "indirect", "valence_top_at": "Γ", "conduction_bottom_at": "zone-boundary point k = (0, 1, 0)", "least_direct_gap_eV": 2.25, "least_direct_gap_at": "zone-boundary point k = (0, 1, 0)", "band_gap_with_spin_orbit_eV": 1.99, "least_direct_gap_with_spin_orbit_eV": 2.22}, "measured": ["Measured on Al2Te3 (phase not stated): band gap 2.5 eV.", "Measured on Al2Te3 (hexagonal, P63mc): band gap 2.3 eV.", "Measured on Al2Te3 (wurtzite, P63mc): optical gap 2.2 eV (300 K)."], "structure": {"cell": {"a": 7.265, "b": 12.728, "c": 7.241, "beta": 108.63}, "sites": [["Al", "4a", 0, 0.0856, 0], ["Al", "4a", 0.0299, 0.2511, 0.5024], ["Te", "4a", 0.1306, 0.4175, 0.3615], ["Te", "4a", 0.1416, 0.2595, 0.89], ["Te", "4a", 0.1654, 0.0783, 0.3856]], "relaxed_in": "r²SCAN+rVV10", "starting_structure": "a calculated one from the Alexandria database"}, "ground_state": {"method": "r²SCAN+rVV10", "program": "dft", "energy_above_hull_meV_per_atom": 0, "band_gap_eV": 1.78, "band_gap_with_spin_orbit_eV": 1.63, "magnetic_order": "none"}, "run_times": {"this_property": ["HSE06 single point with band energies, 2 runs (10 atoms): 17 s (18 k-points, bands at 2 k-points) and 34 s (36 k-points, bands at 4 k-points) on 16 vCPUs (AMD EPYC).", "HSE06+SOC single point with band energies (10 atoms, 18 k-points, bands at 2 k-points): 3.0 min on 16 vCPUs (AMD EPYC).", "Together these used 62 vCPU-minutes."]}}